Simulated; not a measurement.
{"material": "amorphous In₅₄Sn₃₂Si₁₄ oxide", "family": "amorphous oxide semiconductors", "design": {"base": "In", "second": "Si", "second_percent": 14, "third": "Sn", "third_percent": 32, "fourth": null, "fourth_percent": 0}, "nominal_atomic_percent": {"In": 19.78, "O": 63.37, "Si": 5.13, "Sn": 11.72}, "method": "One cell of this glass, which learned potentials quenched from the melt and DFT then relaxed. One cell's values scatter about the glass's. Springs kept the hot anions from pairing. So fast a quench leaves more disorder than a real glass has, and the composition may really crystallise or unmix. VASP then calculated the cells in r²SCAN+rVV10 at one k-point, without spin. A cell counts as relaxed if no force is over 0.15 eV/Å. A learned potential proposes how the ions follow a strain or a field, and directions in which it slides are pinned. That can leave one cell's modulus a fifth too high. The moduli are Voigt's averages, an upper bound. Neighbours are counted within 1.32 times the cation's usual distance to its three nearest anions, and their means are over the cations. The mean bond length averages each kind of bond's median. The formation energy is from the elements' crystals and molecules, whose runs had their own cutoff and k-meshes, with no correction. The electrons' responses are plain r²SCAN's. ε∞ is from our DFT code, by perturbation theory on a 3×3×3 mesh, with the cells as VASP had relaxed them. The ions' part of κ is VASP's, with Born charges from a finite field at one k-point. The spectrum is VASP's, of independent electrons on a 3×3×3 mesh, with the empty bands raised by HSE06's shift. Tauc's line is fitted where α is 30,000 to 200,000 per cm, and no gap is given where it ends well below the cells' lowest transitions. The index is at 633 nm, from our DFT code's ε∞, with that spectrum's dispersion.", "check_against_measurements": {"summary": "Against measurements on dense films and bulk glasses of oxides and oxynitrides, this method's mean error, and its root-mean-square error in a change, were: density 1% low and 5% (45 cases); Young's modulus 18% low and 21% (29 cases); index 1% high and 3% (34 cases); dielectric constant κ 3% low and 37% (76 cases); Tauc gap 13% low and 23% (31 cases, and 1 with no value). Over amorphous materials of all sorts, they were 1% high and 2% for 50 bond lengths, and 1% high and 13% for 53 coordination numbers. No formation energy or thermal conductivity was compared. Those cases had ε∞ from VASP's finite field at one k-point, so the index and κ with our DFT code's ε∞ haven't been compared with measurements.", "properties": {"density": {"bar": "met", "least_change_taken_as_resolved": "12%"}, "Young's modulus": {"bar": "missed, with an error in a change of 21% (23% among films), against a bar of 11% and 64% for predicting no change", "least_change_taken_as_resolved": "26%"}, "refractive index": {"bar": "missed, with an error in a change of 4.1% among films, against a bar of 3.5% and 19% for predicting no change", "least_change_taken_as_resolved": "7%"}, "dielectric constant κ": {"bar": "missed, with an error in a change of 37% (45% among films), against a bar of 15% and 90% for predicting no change", "least_change_taken_as_resolved": "57%"}, "mean bond length": {"bar": "missed, with an error in a change of 2.7% among films, against a bar of 2% and 22% for predicting no change", "least_change_taken_as_resolved": "4%"}, "mean coordination number": {"bar": "missed, with an error in a change of 13% (15% among films), against a bar of 10% and 69% for predicting no change", "least_change_taken_as_resolved": "17%"}}}, "atoms_in_the_cell": {"In": 20, "O": 64, "Si": 6, "Sn": 11}, "density_g_per_cm3": 5.914, "youngs_modulus_gpa": 106.408, "mean_coordination": 5.432, "mean_bond_length_angstrom": 2.071, "formation_energy_ev_per_atom": -1.972, "static_dielectric_constant": 12.118, "refractive_index": 2.01, "bulk_modulus_gpa": 90.888, "shear_modulus_gpa": 40.773, "electronic_dielectric_constant": 3.866, "hse06_gap_between_levels_at_gamma_ev": 2.619, "failures": [], "structure_from_the_learned_potential": {"cubic_cell_side_angstrom": 11.081, "positions_angstrom": {"In": [[9.39, 1.523, 5.342], [7.6, 5.144, 10.949], [4.271, 6.038, 10.559], [7.127, 5.085, 3.351], [10.342, 2.044, 9.992], [5.73, 7.772, 5.834], [8.396, 2.263, 1.209], [10.985, 10.238, 7.746], [9.873, 7.356, 2.3], [1.543, 4.899, 9.006], [2.902, 1.639, 4.511], [0.923, 7.661, 11.072], [5.877, 0.01, 0.076], [10.906, 4.041, 3.979], [4.135, 0.053, 7.549], [8.654, 7.283, 8.32], [5.899, 2.951, 5.916], [9.089, 4.019, 7.489], [1.026, 2.192, 7.134], [7.151, 10.403, 3.03]], "O": [[5.571, 6.508, 2.758], [0.423, 2.944, 0.718], [3.212, 6.09, 3.845], [10.442, 3.212, 5.906], [8.108, 6.263, 1.802], [3.037, 9.842, 8.869], [8.166, 2.007, 7.145], [7.23, 4.486, 6.612], [7.44, 10.358, 7.183], [3.817, 10.624, 0.335], [4.951, 3.482, 7.697], [3.285, 1.444, 9.092], [1.214, 2.374, 3.571], [3.183, 4.248, 10.106], [3.915, 3.345, 4.975], [0.71, 9.78, 10.543], [3.4, 6.693, 1.209], [9.664, 2.225, 3.061], [2.386, 6.669, 6.615], [6.972, 3.837, 1.488], [0.984, 5.409, 4.994], [10.923, 0.544, 6.257], [8.163, 2.149, 10.103], [9.876, 7.994, 0.257], [4.922, 5.797, 6.012], [6.401, 3.173, 3.899], [9.352, 4.052, 0.376], [0.839, 0.915, 8.912], [4.215, 4.325, 2.057], [2.719, 9.978, 2.7], [8.275, 8.84, 2.35], [7.796, 0.419, 4.712], [4.035, 1.127, 2.737], [10.897, 3.508, 8.61], [6.289, 6.906, 10.933], [2.598, 0.9, 6.351], [9.615, 6.302, 6.638], [9.954, 0.674, 0.669], [6.261, 9.581, 4.851], [2.035, 7.011, 9.474], [0.444, 5.491, 10.787], [5.003, 2.045, 0.283], [2.123, 4.006, 7.18], [1.914, 0.832, 1.053], [10.907, 5.237, 2.21], [5.777, 9.54, 1.667], [4.386, 6.639, 8.6], [10.042, 7.437, 4.453], [5.734, 0.768, 9.06], [5.536, 0.813, 6.049], [7.435, 6.88, 4.801], [6.8, 1.041, 1.87], [0.959, 8.571, 7.217], [4.301, 9.035, 6.769], [9.008, 4.985, 4.34], [9.778, 8.819, 8.816], [6.78, 7.219, 7.579], [0.789, 8.162, 2.069], [5.854, 4.567, 9.819], [7.644, 10.283, 10.383], [0.181, 10.611, 3.02], [9.621, 0.215, 9.033], [8.468, 5.389, 9.06], [1.427, 8.805, 4.551]], "Si": [[10.873, 4.472, 0.78], [6.755, 10.813, 5.811], [1.237, 9.374, 3.082], [4.011, 5.886, 2.491], [8.936, 6.406, 5.148], [3.213, 0.078, 1.746]], "Sn": [[9.641, 9.876, 10.61], [7.704, 0.69, 8.677], [2.97, 8.037, 7.951], [5.857, 5.404, 7.838], [0.741, 7.32, 5.606], [4.58, 2.879, 9.583], [2.198, 0.071, 10.13], [0.217, 1.331, 2.135], [6.698, 7.772, 1.56], [5.382, 2.721, 2.145], [3.024, 5.051, 5.584]]}}, "structure_relaxed_by_dft": {"cubic_cell_side_angstrom": 11.042, "positions_angstrom": {"In": [[9.358, 1.517, 5.313], [7.573, 5.12, 10.901], [4.248, 6.017, 10.516], [7.082, 5.08, 3.339], [10.31, 2.048, 9.968], [5.67, 7.736, 5.764], [8.366, 2.26, 1.214], [10.957, 10.208, 7.745], [9.842, 7.326, 2.291], [1.531, 4.907, 8.94], [2.912, 1.587, 4.51], [0.981, 7.622, 0.04], [5.858, 0.012, 0.072], [10.868, 4.013, 3.958], [4.126, 0.048, 7.536], [8.597, 7.282, 8.304], [5.892, 2.935, 5.881], [9.062, 4.009, 7.452], [1.019, 2.183, 7.113], [7.142, 10.377, 3.004]], "O": [[5.525, 6.514, 2.722], [0.434, 2.926, 0.724], [3.188, 6.081, 3.833], [10.407, 3.203, 5.891], [8.072, 6.245, 1.797], [3.02, 9.802, 8.848], [8.123, 2.005, 7.111], [7.224, 4.483, 6.55], [7.413, 10.307, 7.154], [3.807, 10.557, 0.34], [4.956, 3.461, 7.658], [3.269, 1.438, 9.069], [1.229, 2.355, 3.571], [3.149, 4.238, 10.055], [3.9, 3.316, 4.937], [0.717, 9.738, 10.539], [3.328, 6.708, 1.179], [9.63, 2.22, 3.061], [2.352, 6.605, 6.637], [6.937, 3.835, 1.471], [0.97, 5.382, 4.979], [10.871, 0.539, 6.251], [8.12, 2.157, 10.067], [9.874, 7.924, 0.245], [4.903, 5.758, 5.969], [6.368, 3.163, 3.865], [9.329, 4.038, 0.365], [0.836, 0.923, 8.899], [4.182, 4.345, 1.993], [2.735, 9.945, 2.745], [8.284, 8.856, 2.267], [7.766, 0.418, 4.691], [4.047, 1.123, 2.733], [10.853, 3.516, 8.582], [6.268, 6.899, 10.867], [2.58, 0.873, 6.35], [9.592, 6.298, 6.621], [9.918, 0.657, 0.691], [6.228, 9.541, 4.807], [2.059, 6.992, 9.458], [0.456, 5.477, 10.737], [4.963, 2.037, 0.276], [2.134, 3.964, 7.151], [1.916, 0.814, 1.073], [10.879, 5.223, 2.202], [5.743, 9.514, 1.674], [4.394, 6.62, 8.558], [9.998, 7.425, 4.437], [5.711, 0.75, 9.021], [5.504, 0.804, 6.018], [7.396, 6.866, 4.75], [6.775, 1.046, 1.852], [0.945, 8.527, 7.224], [4.267, 9.006, 6.721], [8.975, 4.967, 4.318], [9.735, 8.8, 8.793], [6.755, 7.21, 7.501], [0.803, 8.13, 2.098], [5.825, 4.548, 9.788], [7.617, 10.222, 10.357], [0.195, 10.572, 3.058], [9.588, 0.222, 9.021], [8.4, 5.372, 9.003], [1.457, 8.739, 4.581]], "Si": [[10.853, 4.459, 0.771], [6.723, 10.762, 5.781], [1.253, 9.332, 3.122], [3.962, 5.9, 2.461], [8.894, 6.388, 5.129], [3.223, 0.062, 1.757]], "Sn": [[9.61, 9.823, 10.603], [7.682, 0.688, 8.642], [2.967, 8.006, 7.924], [5.86, 5.386, 7.798], [0.709, 7.275, 5.625], [4.554, 2.877, 9.54], [2.191, 0.068, 10.111], [0.221, 1.314, 2.143], [6.681, 7.762, 1.534], [5.342, 2.731, 2.122], [3.004, 5.018, 5.555]]}}, "run_times": ["r²SCAN response to a field in our DFT code, 4 runs (101 atoms): 28 to 35 s each on one H100."]}